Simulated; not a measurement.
{"conductor": "Os (hcp)", "space_group": "P6_3/mmc (194)", "shape": "a free-standing (0001) film", "atoms_in_the_bare_cut's_repeat": "Os3", "cover_on_the_upper_face": "F", "nominal_thickness_nm_at_r²SCAN's_lattice": 0.65, "series": ["The (0001) films of Os (hcp), with F on the upper face", "Covers on the 0.65 nm (0001) film of Os (hcp)"], "about": "The ballistic conductance counts the channels that are open along the current, with the atoms at rest. It's the most that this perfect periodic structure could pass, with ideal contacts, and isn't a resistivity: a real line conducts far less once it's longer than a mean free path, and roughness can scatter its surface's states most.", "method": "Plane-wave PAW DFT in VASP, in r²SCAN, PBEsol, RPBE and PBEsol+SOC, at 450 eV, with the datasets F and Os, about 13 Å of vacuum and no dipole correction. The structure is r²SCAN's, and in PBEsol and RPBE it's scaled evenly to that method's own bulk volume, without being relaxed again. PBEsol+SOC adds spin–orbit coupling to PBEsol's converged potential, without further self-consistency. The self-consistent run, which gives the work function, has a Gaussian smearing of 0.06 eV, and k-points that span 60 Å or more. In its fixed potential we took the bands and their slopes at 1955 k-points in r²SCAN, on a mesh that is 4 times as fine near the Fermi level. Our own script then continued each level linearly across its cell of that mesh, found the chemical potential at 300 K, and averaged the number of open channels over the electrons' energies. The bulk's values are calculated likewise, along the same direction. The nominal thickness is that of a layer that holds the conductor's atoms at the bulk's mean volume for an atom. The adsorption energy is over the bare film and half of a molecule of F2, at 0 K and with no zero-point energy, so a negative one binds. 1 fΩ m² is 10⁻¹⁵ Ω m², and one quantum is 77.5 µS.", "structure_found_by": "It's a flat cut through the crystal. It keeps r²SCAN's bulk lattice along its plane, in the shortest repeat. PBEsol relaxed all its atoms, both as cut and from a shaken start with no symmetry. The shaken one ended no lower, to within 4 meV, so r²SCAN then relaxed the other. Longer repeats and other packings weren't searched, so it needn't be the lowest form, and a real film might reconstruct or break up. One F atom in each 2 of those repeats was then set on the upper face at 6 places in turn, and the whole film was shaken and relaxed in PBEsol. Those ended up to 0.08 eV apart, and r²SCAN relaxed the lowest, in any symmetry that it nearly had and that cost it no energy. It did the same for the next that was over 0.02 eV higher, and this is the lower of the two. Other coverages, other orders and starts beneath the face weren't tried. The cover has one atom in every 2 repeats of the bare film, or 7.7 per nm². It's perfectly ordered, so it changes the bands but scatters nothing. Its atoms lie 2.7 Å apart, in rows that are 4.7 Å apart and run at 60° to [11-20] and 30° to [1-100]. r²SCAN's relaxation has 0.1 eV of smearing, and k-points that span 40 Å or more. With those it also tried a start with parallel moments and one with mixed signs. No moment of 0.1 μB stayed that lowers the cell by 3 meV, so the final runs start with no spin.", "tests": "Our sums gave free electrons' exact conductance within 1% in one, two and three dimensions, but they can miscount at a node or a small gap, usually upwards, unless the mesh there is very fine. Several metals' bulk conductances are within about 1% of those that a second code, our DFT code, gave by another method, and CoSi's and CuAl2's within 3%. A finer mesh moved most tested bulks' by at most about 1%. In seven films, of Cu, Ru, Mo, NiAl, MoP, CoSi and NbAs, a cutoff of 600 eV, 5 Å more vacuum, denser k-points or a finer mesh for the bands moved r²SCAN's conductance by at most 1.1%, its excess energy by 0.4% and its work function by 0.03 eV (0.7%). ", "lab_check": "The conductance hasn't been checked against measurements. The work functions missed our check, on 24 clean faces of ten elements, in films of 1.5 nm or more, against Derry, Kern and Worth's recommended values (as arXiv:1902.07811 quotes them). On average r²SCAN's were 0.28 eV (5.9%) off, PBEsol's 0.20 eV (4.2%) and RPBE's 0.41 eV (8.7%), mostly too low, where our mark was 5%. Their changes between faces were 38 to 43% off, against a mark of 35%, though about 89% had the right sign.", "results": {"r²SCAN": {"ballistic_conductance_along": {"[11-20]": {"in_quanta_of_2e2_over_h_per_nm_of_width": 8.49, "per_area_of_the_cross_section_per_fOhm_m2": 1.01, "the_bulk's_per_fOhm_m2": 1.17, "over_the_bulk's": 0.864, "over_the_bare_film's": 0.687, "quanta_with_the_chemical_potential_shifted_by_eV": {"-0.2": 8.29, "-0.1": 8.03, "+0.1": 9.02, "+0.2": 9.31}, "conductivity_over_the_bulk's_if_all_states_had_one_lifetime": 0.772}, "[1-100]": {"in_quanta_of_2e2_over_h_per_nm_of_width": 9.28, "per_area_of_the_cross_section_per_fOhm_m2": 1.11, "the_bulk's_per_fOhm_m2": 1.12, "over_the_bulk's": 0.987, "over_the_bare_film's": 0.765, "quanta_with_the_chemical_potential_shifted_by_eV": {"-0.2": 9.42, "-0.1": 9.1, "+0.1": 9.61, "+0.2": 9.81}, "conductivity_over_the_bulk's_if_all_states_had_one_lifetime": 0.904}}, "density_of_states_at_the_chemical_potential_per_eV_and_atom_of_the_conductor": 0.527, "the_bulk's_density_of_states": 0.577, "mean_of_the_two_faces'_work_functions_eV": 6.25, "adsorption_energy_eV_per_atom": -3.03}, "PBEsol": {"lengths_scaled_by": 0.9967, "ballistic_conductance_along": {"[11-20]": {"in_quanta_of_2e2_over_h_per_nm_of_width": 8.65, "per_area_of_the_cross_section_per_fOhm_m2": 1.04, "the_bulk's_per_fOhm_m2": 1.19, "over_the_bulk's": 0.874, "over_the_bare_film's": 0.689, "quanta_with_the_chemical_potential_shifted_by_eV": {"-0.2": 8.68, "-0.1": 8.4, "+0.1": 9.03, "+0.2": 9.31}, "conductivity_over_the_bulk's_if_all_states_had_one_lifetime": 0.753}, "[1-100]": {"in_quanta_of_2e2_over_h_per_nm_of_width": 9.44, "per_area_of_the_cross_section_per_fOhm_m2": 1.13, "the_bulk's_per_fOhm_m2": 1.14, "over_the_bulk's": 0.997, "over_the_bare_film's": 0.768, "quanta_with_the_chemical_potential_shifted_by_eV": {"-0.2": 9.81, "-0.1": 9.48, "+0.1": 9.68, "+0.2": 9.88}, "conductivity_over_the_bulk's_if_all_states_had_one_lifetime": 0.884}}, "density_of_states_at_the_chemical_potential_per_eV_and_atom_of_the_conductor": 0.577, "the_bulk's_density_of_states": 0.59, "mean_of_the_two_faces'_work_functions_eV": 6.2, "adsorption_energy_eV_per_atom": -2.9}, "RPBE": {"lengths_scaled_by": 1.0085, "ballistic_conductance_along": {"[11-20]": {"in_quanta_of_2e2_over_h_per_nm_of_width": 8.58, "per_area_of_the_cross_section_per_fOhm_m2": 1.02, "the_bulk's_per_fOhm_m2": 1.17, "over_the_bulk's": 0.87, "over_the_bare_film's": 0.692, "quanta_with_the_chemical_potential_shifted_by_eV": {"-0.2": 8.61, "-0.1": 8.24, "+0.1": 9.03, "+0.2": 9.31}, "conductivity_over_the_bulk's_if_all_states_had_one_lifetime": 0.759}, "[1-100]": {"in_quanta_of_2e2_over_h_per_nm_of_width": 9.34, "per_area_of_the_cross_section_per_fOhm_m2": 1.11, "the_bulk's_per_fOhm_m2": 1.12, "over_the_bulk's": 0.991, "over_the_bare_film's": 0.769, "quanta_with_the_chemical_potential_shifted_by_eV": {"-0.2": 9.7, "-0.1": 9.33, "+0.1": 9.61, "+0.2": 9.8}, "conductivity_over_the_bulk's_if_all_states_had_one_lifetime": 0.888}}, "density_of_states_at_the_chemical_potential_per_eV_and_atom_of_the_conductor": 0.6, "the_bulk's_density_of_states": 0.629, "mean_of_the_two_faces'_work_functions_eV": 6.01, "adsorption_energy_eV_per_atom": -2.67}, "PBEsol+SOC": {"lengths_scaled_by": 0.9967, "ballistic_conductance_along": {"[11-20]": {"in_quanta_of_2e2_over_h_per_nm_of_width": 7.85, "per_area_of_the_cross_section_per_fOhm_m2": 0.942, "the_bulk's_per_fOhm_m2": 1.13, "over_the_bulk's": 0.835, "over_the_bare_film's": 0.647, "quanta_with_the_chemical_potential_shifted_by_eV": {"-0.2": 8.21, "-0.1": 7.82, "+0.1": 8.46, "+0.2": 8.97}, "conductivity_over_the_bulk's_if_all_states_had_one_lifetime": 0.692}, "[1-100]": {"in_quanta_of_2e2_over_h_per_nm_of_width": 9.09, "per_area_of_the_cross_section_per_fOhm_m2": 1.09, "the_bulk's_per_fOhm_m2": 1.09, "over_the_bulk's": 0.999, "over_the_bare_film's": 0.749, "quanta_with_the_chemical_potential_shifted_by_eV": {"-0.2": 9.49, "-0.1": 9.17, "+0.1": 9.44, "+0.2": 9.81}, "conductivity_over_the_bulk's_if_all_states_had_one_lifetime": 0.871}}, "density_of_states_at_the_chemical_potential_per_eV_and_atom_of_the_conductor": 0.565, "the_bulk's_density_of_states": 0.603}}, "agreement_on_the_conductance_per_area": {"[11-20]": {"range_across_methods_as_percent_of_their_mean": 10, "it_is": "below the bulk's in every method"}, "[1-100]": {"range_across_methods_as_percent_of_their_mean": 4, "it_is": "within 3% of the bulk's in at least one method"}}, "inside_the_film": {"about": "In r²SCAN. The shares of the conductance along [11-20] weigh each state by its projections on the atoms' spheres, which favour d orbitals.", "layers": 3, "spacings_of_the_top_layers_in_the_bulk_and_here_A": [[2.16, 2.071], [2.16, 2.086]], "the_cover": {"atoms_per_nm2": 7.7, "height_over_the_conductor's_highest_atom_A": 1.93, "bonds_within_1.25_times_its_shortest_A": {"Os": [1.93]}, "percent_of_the_conductance": 2.7}, "percent_of_the_conductance_by_layer_from_the_top": [["Os2", 43.4], ["Os2", 15.3], ["Os2", 38.6]]}, "structure_in_r²SCAN": {"repeat_A": [[4.1108, 2.3734, 0.0], [-1.3703, 2.3734, 0.0]], "currents'_directions": {"[11-20]": [1.0, 0.0, 0.0], "[1-100]": [0.0, -1.0, 0.0]}, "atoms_A": [["Os", 1.186, 0.69, 7.426], ["Os", 2.56, 1.482, 9.504], ["Os", 1.181, 0.687, 11.594], ["Os", 2.565, 3.068, 7.416], ["Os", 3.933, 3.857, 9.509], ["Os", 2.564, 3.067, 11.562], ["F", 1.117, 0.649, 13.525]]}, "run_times": ["r²SCAN relaxation of a bulk crystal, in VASP, 2 runs (2 atoms): 18 to 80 s each on 16 vCPUs (AMD EPYC, Intel Xeon).", "r²SCAN bands of a bulk crystal, in VASP (2 atoms): 145 s on 16 vCPUs (AMD EPYC).", "PBEsol relaxation of a bulk crystal, in VASP, 2 runs (2 atoms): 9 to 31 s each on 16 vCPUs (AMD EPYC, Intel Xeon).", "PBEsol bands of a bulk crystal, in VASP (2 atoms): 44 s on 16 vCPUs (Intel Xeon).", "RPBE relaxation of a bulk crystal, in VASP, 2 runs (2 atoms): 13 to 30 s each on 16 vCPUs (AMD EPYC, Intel Xeon).", "RPBE bands of a bulk crystal, in VASP (2 atoms): 77 s on 16 vCPUs (AMD EPYC).", "PBEsol bands with spin–orbit coupling of a bulk crystal, in VASP (2 atoms): 180 s on 16 vCPUs (Intel Xeon).", "PBEsol relaxation of a film, in VASP, 10 runs (3 to 7 atoms): 19 to 657 s each on 16 vCPUs (AMD EPYC, Intel Xeon).", "r²SCAN relaxation of a film, in VASP, 3 runs (3 to 7 atoms): 48 to 1,367 s each on 16 vCPUs (AMD EPYC, Intel Xeon).", "r²SCAN single point of a film, in VASP, 7 runs (3 to 7 atoms): 74 to 770 s each on 16 vCPUs (AMD EPYC, Intel Xeon).", "r²SCAN bands of a film, in VASP, 2 runs (3 to 7 atoms): 449 to 5,385 s each on 16 vCPUs (AMD EPYC, Intel Xeon).", "r²SCAN single point of a bulk crystal, in VASP (2 atoms): 44 s on 16 vCPUs (Intel Xeon).", "PBEsol bands of a film, in VASP, 2 runs (3 to 7 atoms): 285 to 1,754 s each on 16 vCPUs (AMD EPYC, Intel Xeon).", "PBEsol single point of a bulk crystal, in VASP (2 atoms): 14 s on 16 vCPUs (Intel Xeon).", "RPBE bands of a film, in VASP, 2 runs (3 to 7 atoms): 217 to 1,879 s each on 16 vCPUs (AMD EPYC).", "RPBE single point of a bulk crystal, in VASP (2 atoms): 15 s on 16 vCPUs (AMD EPYC).", "PBEsol bands with spin–orbit coupling of a film, in VASP, 2 runs (3 to 7 atoms): 1,417 to 5,537 s each on 16 vCPUs (AMD EPYC, Intel Xeon).", "PBEsol relaxation of a film, in VASP, which ended unfinished, 4 runs (7 atoms): 732 to 1,133 s each on 16 vCPUs (AMD EPYC, Intel Xeon).", "r²SCAN relaxation of a film, in VASP, which ended unfinished (7 atoms): 3,849 s on 16 vCPUs (AMD EPYC).", "r²SCAN relaxation of a molecule, in VASP, 2 runs (2 atoms): 22 to 31 s each on 16 vCPUs (AMD EPYC).", "r²SCAN single point of a molecule, in VASP (2 atoms): 42 s on 16 vCPUs (AMD EPYC).", "PBEsol single point of a film, in VASP (3 atoms): 41 s on 16 vCPUs (Intel Xeon).", "PBEsol relaxation of a molecule, in VASP, 2 runs (2 atoms): 6 to 47 s each on 16 vCPUs (AMD EPYC).", "PBEsol single point of a molecule, in VASP (2 atoms): 12 s on 16 vCPUs (AMD EPYC).", "RPBE single point of a film, in VASP (3 atoms): 32 s on 16 vCPUs (Intel Xeon).", "RPBE relaxation of a molecule, in VASP, 2 runs (2 atoms): 8 to 17 s each on 16 vCPUs (AMD EPYC).", "RPBE single point of a molecule, in VASP (2 atoms): 12 s on 16 vCPUs (AMD EPYC)."]}